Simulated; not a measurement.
{"formula": "Sc6PtAu5", "space_group": "Immm", "property": "Mössbauer parameters", "of": {"nucleus": "197Au"}, "method": {"name": "r²SCAN", "program": "dft", "known_error": "Those of linear gold(I) were 11 to 38% too small, and those of square-planar gold(III) up to 1.9 mm/s off, most of all where the measured one is near zero."}, "notes": ["Spin–orbit coupling is left out, which can move the gradients at and beside Pt and Au. In our tests it moved some heavy elements' by next to nothing, and Bi's in Bi₂Se₃ by over half.", "The line was fitted to shifts from −1.47 to +2.45 mm/s, so one outside that range may be further off."], "caution": "Some of these results are doubtful; see the notes after them.", "values": {"sites": {"Au1": {"isomer_shift_mm_per_s": null, "quadrupole_splitting_mm_per_s": -0.14, "Vzz_1e21_V_per_m2": -1.3, "asymmetry": 0.18, "Vzz_axis": "along a"}, "Au2": {"isomer_shift_mm_per_s": null, "quadrupole_splitting_mm_per_s": -0.02}, "Au3": {"isomer_shift_mm_per_s": null, "quadrupole_splitting_mm_per_s": -0.08, "Vzz_1e21_V_per_m2": -0.76, "asymmetry": 0.41, "Vzz_axis": "along c"}}}, "structure": {"cell": {"a": 4.763, "b": 6.734, "c": 14.281}, "sites": [["Sc", "4g", 0, 0.2423, 0], ["Sc", "8l", 0, 0.2542, 0.3366], ["Pt", "2b", 0, 0.5, 0.5], ["Au", "2c", 0.5, 0.5, 0], ["Au", "4i", 0, 0, 0.1726], ["Au", "4j", 0.5, 0, 0.335]], "relaxed_in": "r²SCAN", "starting_structure": "a calculated one from the Alexandria database"}, "ground_state": {"method": "r²SCAN", "program": "dft", "energy_above_hull_meV_per_atom": 6, "magnetic_order": "none"}, "notes_on_the_results": {"notes": ["The parameters are for atoms at rest. Velocities are for the γ ray of 77.3 keV. The splitting has the sign of eQVzz, for the ground level's tabulated quadrupole moment Q of +547 mb (Stone, IAEA, INDC(NDS)-0833, 2021). A site's number counts its element's sites in the structure's order.", "At Au1 the isomer shift comes out as +5.64 mm/s.", "At Au1, a coarser mesh of k-points changes the quadrupole splitting by 0.01 mm/s.", "At Au2 the isomer shift comes out as +5.80 mm/s.", "At Au2, a coarser mesh of k-points changes the quadrupole splitting by 0.01 mm/s.", "So its gradient, in 10²¹ V/m², isn't given as a value: Vzz = −0.139 along b and η = 0.77.", "At Au3 the isomer shift comes out as +5.56 mm/s.", "At Au3, a coarser mesh of k-points changes the quadrupole splitting by 0.02 mm/s.", "By Löwdin's projections in the DFT code, Au1's d orbitals hold 9.60 electrons, and dxy + dx²−y² − (dxz + dyz)/2 − dz² is −0.01, with z along the axis of Vzz; Au2's d orbitals hold 9.60 electrons, and dxy + dx²−y² − (dxz + dyz)/2 − dz² is 0.00, with z along the axis of Vzz; Au3's d orbitals hold 9.61 electrons, and dxy + dx²−y² − (dxz + dyz)/2 − dz² is 0.00, with z along the axis of Vzz. These counts move charge from anions to cations, so they compare only between sites with like neighbours, and to about 0.03 electron. A positive imbalance makes Vzz more positive, but uneven p orbitals, which aren't counted, often outweigh it.", "The isomer shift is against a source in Pt, from the density at the nucleus by a straight line that is fitted to the measured shifts of 12 sites. It misses those by nearly a fifth of their range, so the shift isn't given as a value."]}, "run_times": {"this_property": ["r²SCAN single point with electric field gradients (12 atoms, 960 k-points): 94 s on 4 vCPUs (Intel Xeon).", "r²SCAN single point with electric field gradients on a coarser k-mesh as a check (12 atoms, 432 k-points): 96 s on 4 vCPUs (Intel Xeon).", "r²SCAN single point (12 atoms, 432 k-points): 16 s on 16 vCPUs (AMD EPYC).", "Together these used 17 vCPU-minutes."]}}